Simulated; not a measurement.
{"formula": "K2CuP4O12", "space_group": "Cc", "property": "spontaneous polarisation and its reversal", "method": {"name": "r²SCAN, by the Berry phase along a path from a relaxed non-polar structure, at 0 K", "program": "The DFT code, with our own scripts for that structure, the path, the branch and the barrier", "known_error": "In our tests on 22 ferroelectric phases, the polarisation at 0 K was typically 28% from the one measured at finite temperature and usually too high, by half or more in all five with barriers under 5 meV per atom. At worst it was 6.6 times the measured one in SrBi₂Ta₂O₉ and 3.5 times in Sn₂P₂S₆, or 1.9 and 2.3 times other published values, which we took up only after seeing those misses. No measurement tests the barrier or the field."}, "notes": ["The polarisation is the change from the reference, a non-polar structure halfway to the reversed crystal, on the one branch that the Berry phase follows over 7 points of a path from there to the crystal, which are interpolated and not relaxed. It is the charge that this route carries, and one that moves other atoms, or turns whole molecules, can give another size or the opposite sign.", "The components add as vectors along the cell's oblique axes, and so aren't projections.", "The reference was relaxed with its symmetry held, and is given with its own axes, origin and order of sites.", "The reference is the top of the path. Another route could be easier.", "The ideal field comes from the path's steepest slope of the energy against the polarisation, with the whole crystal turning over at once. Real crystals switch at far lower fields, by moving the walls between domains, if they don't break down first.", "References were sought only in the crystal's primitive cell. An antipolar order that needs a larger cell wasn't tried, and could lie far lower, even below the crystal.", "The remaining notes are on the crystal's structure and ground state.", "r²SCAN can choose the wrong magnetic order, or give one to a crystal that really has none."], "caution": "Some of these results are doubtful; see the notes after them.", "structure": {"cell": {"a": 10.908, "b": 12.197, "c": 7.946, "beta": 100.23}, "sites": [["K", "4a", 0, 0.1285, 0], ["K", "4a", 0.1964, 0.361, 0.8059], ["Cu", "4a", 0.3636, 0.159, 0.1501], ["P", "4a", 0.0268, 0.1583, 0.48], ["P", "4a", 0.1834, 0.3144, 0.3223], ["P", "4a", 0.2477, 0.0698, 0.7317], ["P", "4a", 0.4799, 0.074, 0.5944], ["O", "4a", -0.0023, 0.353, 0.9519], ["O", "4a", 0.0777, 0.2238, 0.3306], ["O", "4a", 0.0988, 0.4176, 0.2472], ["O", "4a", 0.1458, 0.0877, 0.5621], ["O", "4a", 0.2158, 0.1354, 0.8745], ["O", "4a", 0.2533, 0.2793, 0.1843], ["O", "4a", 0.2524, 0.3438, 0.4929], ["O", "4a", 0.2621, 0.0521, 0.2489], ["O", "4a", 0.3699, 0.1231, 0.6802], ["O", "4a", 0.4326, 0.419, 0.8911], ["O", "4a", 0.4622, 0.0466, 0.0643], ["O", "4a", 0.4957, 0.2645, 0.1131]], "relaxed_in": "r²SCAN", "starting_structure": "a calculated one from the Materials Project"}, "values": {"spontaneous_polarisation_μC_per_cm2": 2.0, "switching_barrier_upper_bound_meV_per_atom": 11.7, "polar_well_depth_upper_bound_meV_per_atom": 11.7, "ideal_switching_field_upper_bound_MV_per_cm": 118, "its_components_along_the_axes_μC_per_cm2": {"a": -1.1, "c": -1.8}, "quanta_between_branches_μC_per_cm2": {"a": 33.6, "c": 24.5}, "shifts_along_the_polarisation_Å": {"K1": 0.09, "K2": 0.07, "Cu": 0.03, "P1": 0.09, "P2": 0.04, "P3": -0.01, "P4": -0.11, "O1": -0.06, "O2": 0.65, "O3": -0.1, "O4": 0.02, "O5": 0.01, "O6": -0.08, "O7": -0.13, "O8": 0.08, "O9": -0.19, "O10": -0.17, "O11": -0.09, "O12": 0.07}, "reference_band_gap_eV": 1.74, "reference_energy_above_the_crystal_meV_per_atom": 11.7, "reference_structure": {"space_group": "C2/c", "cell": {"a": 11.046, "b": 11.997, "c": 7.899, "beta": 99.39}, "sites": [["K", "8f", 0.1504, 0.1312, 0.5993], ["Cu", "4e", 0, 0.333, 0.25], ["P", "8f", 0.1138, 0.4328, 0.6752], ["P", "8f", 0.1722, 0.1612, 0.0824], ["O", "4c", 0.25, 0.25, 0], ["O", "4e", 0, 0.6208, 0.25], ["O", "8f", 0.0915, 0.1003, 0.9456], ["O", "8f", 0.0952, 0.4444, 0.1475], ["O", "8f", 0.1209, 0.2166, 0.226], ["O", "8f", 0.1395, 0.3595, 0.5348], ["O", "8f", 0.2248, 0.4256, 0.8342]]}}, "ground_state": {"method": "r²SCAN", "program": "dft", "energy_above_hull_meV_per_atom": 0, "magnetic_order": "ferromagnetic", "kind_of_order_is_decided_in_this_method": false}, "notes_on_the_results": {"notes": ["The shifts of the crystal's sites run from the reference to the crystal, and are measured from the mean of the O atoms. The largest shift in any direction is 0.75 Å, of O.", "The path has a gap at every point that was calculated.", "The search went on to far references, which take a large shear, or a shift of over 1.2 Å for some atom or 0.56 Å as a root mean square, but any that DFT was given couldn't be relaxed, or changed too far as it relaxed.", "The remaining notes are on the crystal's structure and ground state.", "The magnetic order is undecided, since the lowest states are too close to rank with confidence.", "Without a U, the gap in r²SCAN of a compound with moments on an open d shell can be several times too narrow."]}, "run_times": {"this_property": ["r²SCAN relaxation, 3 runs (38 atoms, spin-polarised): from 39 s (24 k-points, 10 steps) to 5.4 min (3×3×3 k-mesh, 36 steps) on 16 vCPUs (AMD EPYC), summing to 7.6 min.", "r²SCAN single point, 2 runs (38 atoms, spin-polarised): 31 s (80 k-points) and 73 s (60 k-points) on 16 vCPUs (AMD EPYC).", "r²SCAN single point with band energies, 2 runs (38 atoms, 80 k-points, spin-polarised): 41 s (bands at 20 k-points) and 65 s (bands at 68 k-points) on 16 vCPUs (AMD EPYC).", "r²SCAN single point with Berry-phase polarisation, 7 runs (38 atoms, 36 k-points, spin-polarised): 22 to 43 s each on 16 vCPUs (AMD EPYC), summing to 3.5 min.", "Together these used 3.9 vCPU-hours."]}}